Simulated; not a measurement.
{"formula": "AcAlRuO6", "space_group": "P-31c", "property": "effective masses", "method": {"name": "r²SCAN without spin–orbit coupling or phonons, as the bare bands' conductivity masses, averaged over each edge's carriers at 300 K", "program": "The DFT code and BoltzTraP2 26.3.1"}, "notes": ["A carrier's mass is the harmonic mean over directions.", "The distance to the next band is the least at one k-point, among the states within 0.1 eV of the edge.", "The masses are averaged over magnetic domains.", "Spin–orbit coupling on its heavy atoms can change the masses markedly.", "The moments are held in their order, which a real crystal may have lost at 300 K. Another order, even of nearly the same energy, can halve or double a heavy mass.", "The remaining notes are on the crystal's structure and ground state.", "The magnetic orders were compared without spin–orbit coupling, which is strong on Ru, and can change which is lowest.", "r²SCAN can choose the wrong magnetic order, or give one to a crystal that really has none."], "caution": "Some of these results are doubtful; see the notes after them.", "structure": {"cell": {"a": 5.065, "c": 10.689}, "sites": [["Al", "2c", "1/3", "2/3", 0.25], ["Ac", "2b", 0, 0, 0], ["Ru", "2d", "2/3", "1/3", 0.25], ["O", "12i", 0.0022, 0.3889, 0.1493]], "relaxed_in": "r²SCAN", "starting_structure": "a calculated one from the Alexandria database"}, "values": {"electron_mass_mₑ": 4.9, "electron_masses_by_direction_mₑ": {"in the ab plane": 4.9, "along c": 4.9}, "electron_density_of_states_mass_mₑ": 4.8, "effective_density_of_conduction_states_at_300_K_per_cm3": 2.7e+20, "distance_to_the_next_conduction_band_of_its_spin_eV": 0.0, "hole_mass_mₑ": 7.6, "hole_masses_by_direction_mₑ": {"in the ab plane": 8.2, "along c": 6.5}, "hole_density_of_states_mass_mₑ": 9.2, "effective_density_of_valence_states_at_300_K_per_cm3": 7e+20, "distance_to_the_next_valence_band_of_its_spin_eV": 0.0}, "ground_state": {"method": "r²SCAN", "program": "dft", "energy_above_hull_meV_per_atom": 26, "magnetic_order": "antiferromagnetic"}, "notes_on_the_results": {"notes": ["The gap of these bands, 0.30 eV, is well under HSE06's, 1.50, but HSE06 can overstate the gaps of such compounds, so either may be the nearer.", "The real crystal may be a metal, without these band edges.", "The magnetic cell is twice as large as the crystal's primitive cell. That folds the bands, so the next band can be the same one, brought from another wavevector.", "The remaining notes are on the crystal's structure and ground state.", "In its magnetic order, a distortion strains the crystal by up to 2.2% and shifts atoms by up to 0.07 Å, which is averaged out in the structure that is given.", "The ground state's band edges weren't searched for again with spin–orbit coupling, so its gap with that may be too wide.", "Without a U, the gap in r²SCAN of a compound with moments on an open d shell can be several times too narrow."], "on_the_method": {"known_error": "We have no test on magnets or on bands as narrow as its electrons' and holes', whose masses depend strongly on the functional, and whose real carriers often hop as small polarons."}}, "run_times": {"this_property": ["r²SCAN single point with band energies, 5 runs (36 atoms, 300 k-points, spin-polarised): from 5.1 min (bands at 96 k-points) to 12 min (bands at 320 k-points) on 16 vCPUs (Intel Xeon), summing to 42 min.", "BoltzTraP2, band interpolation and Boltzmann transport (36 atoms, 12 bands, 354 irreducible k-points): 6 s on 4 vCPUs (AMD EPYC).", "Together these used 11 vCPU-hours."]}}